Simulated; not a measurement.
{"formula": "K3Au3Sb2", "space_group": "R-3m", "property": "orbital make-up of the electronic states", "method": {"name": "r²SCAN+rVV10, with Löwdin's projections of the states", "program": "our DFT code", "known_error": "In our tests on 61 crystals, our DFT code and VASP agreed within 0.05 eV on a centre and 1 point on a share nine times in ten, but another choice of orbitals often changes a share by 10 to 60% of itself, and typically moves a centre by 0.1 eV, or by 0.3 for an early metal's d and 0.7 for a metal's p."}, "notes": ["Our DFT code projects the states on free atoms' orbitals, made orthogonal by Löwdin's method, and our own script averages over energy, so counts and shares are approximate.", "A shell's centre is the mean energy of the middle 80% of its filled states, over all its element's atoms, and its marks are the means around their 10% and 90% points. Its count includes its share of the bonds, so a formally empty shell has one too.", "Energies are from the valence-band top, and states are counted down to −12 eV, or −17 for K 3p, Sb 5s and Sb 5p. A shell may have gaps between its marks, so its centre is a mean and needn't be a level. Weight in a distant band can pull a mark far out, and the centre too.", "The shares of the highest filled and the lowest empty state are means over any states that are degenerate with them. Those within 0.3 eV can differ, since a flatter band nearby can outweigh that state.", "These states are calculated without spin–orbit coupling, which would split Au 5d and Sb 5p.", "The remaining notes are on the crystal's structure and ground state.", "Without spin–orbit coupling, a narrow gap in r²SCAN+rVV10 of a compound of Sb, Te, Hg or Tl can be too wide as well as too narrow.", "With spin–orbit coupling a gap in r²SCAN+rVV10 is usually too narrow, so it needn't be nearer the real one than the gap without."], "caution": "Some of these results are doubtful; see the notes after them.", "structure": {"cell": {"a": 6.154, "c": 21.542}, "sites": [["K", "3a", 0, 0, 0], ["K", "6c", 0, 0, 0.4204], ["Au", "9d", 0.5, 0, 0.5], ["Sb", "6c", 0, 0, 0.2599]], "relaxed_in": "r²SCAN+rVV10", "starting_structure": "a measured one from the Crystallography Open Database"}, "values": {"filled_shells": {"K 3p": {"electrons_per_atom": 6.0, "centre_eV": -14.5, "lower_mark_eV": -14.7, "upper_mark_eV": -14.3}, "Au 5d": {"electrons_per_atom": 9.8, "centre_eV": -3.68, "lower_mark_eV": -4.8, "upper_mark_eV": -2.4}, "Sb 5s": {"electrons_per_atom": 1.7, "centre_eV": -8.64, "lower_mark_eV": -9.9, "upper_mark_eV": -4.0}, "Sb 5p": {"electrons_per_atom": 4.2, "centre_eV": -1.75, "lower_mark_eV": -4.7, "upper_mark_eV": -0.3}}, "shares_within_0.3_eV_of_the_valence_band_top_percent": {"Sb 5p": 65, "Au 5d": 21, "the rest": 14}, "shares_within_0.3_eV_of_the_conduction_band_bottom_percent": {"Sb 5p": 9, "Sb 5s": 3, "Au 5d": 2, "the rest": 86}, "shares_of_the_highest_filled_state_percent": {"Au 5d": 39, "Sb 5p": 35, "the rest": 26}, "shares_of_the_lowest_empty_state_percent": {"Sb 5p": 12, "Sb 5s": 6, "the rest": 82}}, "ground_state": {"method": "r²SCAN+rVV10", "program": "our DFT code", "energy_above_hull_meV_per_atom": 0, "magnetic_order": "none"}, "notes_on_the_results": {"notes": ["The highest energy at which K 3p holds most of the states is −14.27 eV, and the next band begins 4.10 eV above that.", "The rest of the states lies in shells that aren't named, such as most elements' outer s, or in no orbital, as between the atoms. At the conduction-band bottom it is so large that the named shells are a poor description. Most metals' empty p shells aren't projected on, so their neighbours' counts and shares take in part of that weight."]}, "run_times": {"this_property": ["Our DFT code, r²SCAN+rVV10 single point with density of states (8 atoms, 5×5×5 k-mesh, 11×11×11 k-mesh for the density of states): 18 s on 16 vCPUs (AMD EPYC)."]}}